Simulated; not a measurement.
{"formula": "LiCaAlF6", "space_group": "P-31c", "property": "orbital make-up of the electronic states", "method": {"name": "r²SCAN, with Löwdin's projections of the states", "program": "our DFT code", "known_error": "In our tests on 61 crystals, our DFT code and VASP agreed within 0.05 eV on a centre and 1 point on a share nine times in ten, but another choice of orbitals often changes a share by 10 to 60% of itself, and typically moves a centre by 0.1 eV, or by 0.3 for an early metal's d and 0.7 for a metal's p."}, "notes": ["Our DFT code projects the states on free atoms' orbitals, made orthogonal by Löwdin's method, and our own script averages over energy, so counts and shares are approximate.", "A shell's centre is the mean energy of the middle 80% of its filled states, over all its element's atoms, and its marks are the means around their 10% and 90% points. Its count includes its share of the bonds, so a formally empty shell has one too.", "What a shell has below the lowest energy that is counted, as in the 2s bands of N, O and F, is left out, so its count can be short.", "Energies are from the valence-band top, and states are counted down to −12 eV. A shell may have gaps between its marks, so its centre is a mean and needn't be a level. Weight in a distant band can pull a mark far out, and the centre too.", "The shares of the highest filled and the lowest empty state are means over any states that are degenerate with them. Those within 0.3 eV can differ, since a flatter band nearby can outweigh that state.", "The empty d shell of Ca is projected on for the shares, and not for the counts.", "The d shell of Ca is wide enough to take in part of the neighbours' states, so its weight in the filled states can be too high.", "The remaining notes are on the crystal's structure and ground state.", "The gap of a halide in r²SCAN is typically 25 to 35% too narrow, by our tests."], "caution": "Some of these results are doubtful; see the notes after them.", "values": {"filled_shells": {"Al 3p": {"electrons_per_atom": 0.5, "centre_eV": -2.69, "lower_mark_eV": -3.0, "upper_mark_eV": -1.7}, "F 2p": {"electrons_per_atom": 5.7, "centre_eV": -1.33, "lower_mark_eV": -3.0, "upper_mark_eV": -0.1}}, "shares_within_0.3_eV_of_the_valence_band_top_percent": {"F 2p": 99, "Ca 3d": 1}, "shares_within_0.3_eV_of_the_conduction_band_bottom_percent": {"F 2p": 2, "Ca 3d": 1, "Al 3p": 1, "the rest": 97}, "shares_of_the_highest_filled_state_percent": {"F 2p": 99}, "shares_of_the_lowest_empty_state_percent": {"Ca 3d": 1, "the rest": 99}}, "structure": {"cell": {"a": 4.987, "c": 9.653}, "sites": [["Li", "2c", "1/3", "2/3", 0.25], ["Ca", "2b", 0, 0, 0], ["Al", "2d", "2/3", "1/3", 0.25], ["F", "12i", 0.0284, 0.3755, 0.6434]], "relaxed_in": "r²SCAN", "starting_structure": "a measured one from the Crystallography Open Database"}, "ground_state": {"method": "r²SCAN", "program": "our DFT code", "energy_above_hull_meV_per_atom": 0, "magnetic_order": "none"}, "notes_on_the_results": {"notes": ["The rest of the states lies in shells that aren't named, such as most elements' outer s, or in no orbital, as between the atoms. At the conduction-band bottom it is so large that the named shells are a poor description. Most metals' empty p shells aren't projected on, so their neighbours' counts and shares take in part of that weight."]}, "run_times": {"this_property": ["Our DFT code, r²SCAN single point with density of states, 2 runs (18 atoms, 108 k-points, 1,014-point k-mesh for the density of states): 12 s each on 16 vCPUs (AMD EPYC).", "Of these, the runs added for the analysis of the shells (methods run: r²SCAN) used 3.2 vCPU-minutes.", "Of these, the runs added for the analysis of the band edges (methods run: r²SCAN) used 3.2 vCPU-minutes.", "A calculation may also rest on runs that weren't added for it."]}}